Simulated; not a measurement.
{"formula": "Ba3SnO", "space_group": "Pm-3m", "property": "orbital make-up of the electronic states", "method": {"name": "r²SCAN+rVV10, with Löwdin's projections of the states", "program": "our DFT code", "known_error": "In our tests on 61 crystals, our DFT code and VASP agreed within 0.05 eV on a centre and 1 point on a share nine times in ten, but another choice of orbitals often changes a share by 10 to 60% of itself, and typically moves a centre by 0.1 eV, or by 0.3 for an early metal's d and 0.7 for a metal's p."}, "notes": ["Our DFT code projects the states on free atoms' orbitals, made orthogonal by Löwdin's method, and our own script averages over energy, so counts and shares are approximate.", "A shell's centre is the mean energy of the middle 80% of its filled states, over all its element's atoms, and its marks are the means around their 10% and 90% points. Its count includes its share of the bonds, so a formally empty shell has one too.", "What a shell has below the lowest energy that is counted, as in the 2s bands of N, O and F, is left out, so its count can be short.", "Energies are from the Fermi level, and states are counted down to −12 eV, or −17 for Ba 5p and Sn 5s. A shell may have gaps between its marks, so its centre is a mean and needn't be a level. Weight in a distant band can pull a mark far out, and the centre too.", "Densities of states are of both spins, and are converged to about 5%, except beside narrow peaks and in dips. Those at the Fermi level are averaged over about 0.1 eV, so beside a steep edge they take in its tail.", "The rest of the states lies in shells that aren't named, such as most elements' outer s, or in no orbital, as between the atoms. Most metals' empty p shells aren't projected on, so their neighbours' counts and shares take in part of that weight.", "The empty d shell of Ba is projected on for the shares, and not for the counts.", "The d shell of Ba is wide enough to take in part of the neighbours' states, so its weight at the Fermi level can be too high.", "These states are calculated without spin–orbit coupling, which would split Ba 5p and Sn 5p."], "caution": "The crystal's structure or ground state is in some doubt; see the notes after the results.", "values": {"filled_shells": {"Ba 5p": {"electrons_per_atom": 5.9, "centre_eV": -14.11, "lower_mark_eV": -14.6, "upper_mark_eV": -13.7}, "Sn 5s": {"electrons_per_atom": 1.7, "centre_eV": -6.41, "lower_mark_eV": -6.6, "upper_mark_eV": -6.3}, "Sn 5p": {"electrons_per_atom": 4.3, "centre_eV": -1.08, "lower_mark_eV": -1.7, "upper_mark_eV": -0.6}, "O 2p": {"electrons_per_atom": 5.3, "centre_eV": -3.85, "lower_mark_eV": -4.5, "upper_mark_eV": -3.2}}, "states_at_the_fermi_level_per_eV_per_atom": 0.023, "mean_states_per_eV_per_atom_in_ranges_from_the_fermi_level": {"−1.5 to 0 eV": 0.62, "−0.3 to 0 eV": 0.026, "0 to 0.3 eV": 0.073, "0 to 1.5 eV": 0.49}, "shares_at_the_fermi_level_percent": {"Ba 5d": 76, "Sn 5p": 19, "the rest": 5}, "states_at_the_fermi_level_per_eV_per_atom_of_its_element": {"Ba 5d": 0.029, "Sn 5s": 0.0, "Sn 5p": 0.021, "O 2p": 0.0}}, "structure": {"cell": {"a": 5.436}, "sites": [["Ba", "3c", 0, 0.5, 0.5], ["Sn", "1a", 0, 0, 0], ["O", "1b", 0.5, 0.5, 0.5]], "relaxed_in": "r²SCAN+rVV10", "starting_structure": "a measured one from the Crystallography Open Database"}, "ground_state": {"method": "r²SCAN+rVV10", "program": "our DFT code", "energy_above_hull_meV_per_atom": 0, "magnetic_order": "none"}, "notes_on_the_results": {"notes": ["Within 1.5 eV of the Fermi level the density of states, per eV and atom and averaged over about 0.1 eV, is highest (1.18) at −0.75 eV. It stays above half of that from −1.38 to −0.58 eV. Within 1.5 eV of the Fermi level it is lowest (0.018) at −0.05 eV.", "The remaining notes are on the crystal's structure and ground state.", "The ground state's bands, in r²SCAN+rVV10, touch or overlap only slightly, and that functional can close a real gap."]}, "run_times": {"this_property": ["Our DFT code, r²SCAN+rVV10 single point with density of states, 2 runs (5 atoms, 7×7×7 k-mesh, 12×12×12 k-mesh for the density of states): 13 to 16 s each on 4 vCPUs (AMD EPYC).", "Of these, the runs added for the analysis of the shells used 64 vCPU-seconds.", "Of these, the runs added for the analysis of the Fermi level used 52 vCPU-seconds."]}}